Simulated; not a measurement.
{"formula": "BP", "space_group": "F-43m", "property": "the phonon spectrum, its stability, and the vibrational entropy and zero-point energy", "method": {"name": "harmonic phonons, starting from the crystal as relaxed in r²SCAN", "program": "dft", "settings": {"functional": "r2SCAN"}, "run_in": "r²SCAN", "as_run": ["Harmonic phonons with r²SCAN, by frozen waves at 29 distinct wavevectors, interpolated by phonopy from a superlattice that is at least 25 Å across. The LO–TO splitting is from Born charges and ε∞ found by perturbation theory with r²SCAN."], "by_quantity": ["standard entropy: r²SCAN, harmonic, at 298 K", "heat capacity: r²SCAN, harmonic, at constant volume, at 298 K", "highest phonon at Γ without LO–TO splitting: r²SCAN, harmonic"], "in_general": "Force constants come from frozen waves, after relaxing the crystal again if the functional is another, and the LO–TO splitting from Born charges. Anharmonicity is left out, so a structure that heat keeps stable can have imaginary modes. Soft modes depend strongly on the cell, and therefore on the functional. Nine in ten simple crystals' entropies lie within 6% of measured ones (76 tests; CRC Handbook; Robie and Hemingway, 1995). The DFT code gives the forces and Born charges. Our own scripts find the force constants and frequencies at the calculated wavevectors. phonopy interpolates between them, and the scripts sum over its modes."}, "notes": ["Harmonic phonons with r²SCAN, by frozen waves at 29 distinct wavevectors, interpolated by phonopy from a superlattice that is at least 25 Å across. The LO–TO splitting is from Born charges and ε∞ found by perturbation theory with r²SCAN.", "Dispersion: every mode's frequency in cm⁻¹ along three lines from Γ, in the reciprocal axes of the conventional cell, up to the wave that doubles the primitive cell. A point with * is interpolated. At ζ = 0 the modes have the field of a long wave along that line."], "structure": {"cell": {"a": 4.537}, "sites": [["B", "4a", 0, 0, 0], ["P", "4c", 0.25, 0.25, 0.25]], "relaxed_in": "r²SCAN", "starting_structure": "a measured one from the Crystallography Open Database"}, "values": {"has_no_imaginary_phonon_by_r²SCAN": true, "lowest_optical_phonon_at_Γ_(negative_if_imaginary)_by_r²SCAN_in_cm⁻¹": 818, "highest_phonon_at_Γ_without_the_LO_shift_by_r²SCAN_in_cm⁻¹": 818, "lowest_phonon_among_the_waves_that_double_the_cell_(negative_if_imaginary)_by_r²SCAN_in_cm⁻¹": 233, "most_imaginary_phonon_(negative_or_0_if_there_is_none)_by_r²SCAN_in_cm⁻¹": 0, "top_of_the_phonon_spectrum_by_r²SCAN_in_cm⁻¹": 822, "mean_phonon_frequency_by_r²SCAN_in_cm⁻¹": 551, "ratio_of_the_lowest_phonon_gap's_upper_edge_to_its_lower_(1_if_there_is_no_gap)_by_r²SCAN": 1.25, "zero-point_energy_by_r²SCAN_in_meV_per_atom": 102.5, "vibrational_entropy_at_298_K_by_r²SCAN_in_J/(K·mol_of_atoms)": 9.6, "harmonic_heat_capacity_at_298_K_by_r²SCAN_in_J/(K·mol_of_atoms)": 14.4}, "notes_on_the_results": {"notes": ["Stability: no mode is imaginary at the wavevectors that were calculated, and the interpolation finds none between them, though it can miss a weak instability to a uniform strain.", "At Γ the optical modes are at 818 (×3) cm⁻¹. That is without the field of a longitudinal wave, with which the highest is 822 cm⁻¹. No mode elsewhere is higher.", "On the zone's boundary, where a wave doubles the cell, the lowest mode at each point is 233 cm⁻¹ at L and 326 cm⁻¹ at X. The softest has 77% of its kinetic energy on P and 23% on B, and moves the atoms mostly across the wavevector.", "Branches, with each element's share of their kinetic energy: 3 from 0 to 541 cm⁻¹ (84% P, 16% B); 3 from 674 to 822 cm⁻¹ (84% B, 16% P). The gap between them is 133 cm⁻¹ wide, and the frequency of its upper edge is 1.25 times that of its lower edge.", "The mean frequency is 551 cm⁻¹. By element it is 686 for B and 417 for P. At 298 K the root-mean-square displacement along one axis is 0.060 Å for B and 0.052 Å for P.", "The zero-point energy is 102.5 meV per atom, and the vibrational free energy, with it, is 92 meV per atom at 298 K, 41 at 600 K and −77 at 1000 K. At 298 K the entropy is 9.6 and the heat capacity at constant volume 14.4 J/(K·mol of atoms), which is 58% of 3R. These leave out anharmonicity and thermal expansion.", "Along (ζ, 0, 0), ζ = 0: 0 (×3), 818 (×2), 822; ζ = 1/4: 142 (×2), 198, 796 (×2), 822; ζ = 1/2: 247 (×2), 371, 755 (×2), 819; ζ = 3/4: 307 (×2), 494, 724 (×2), 808; ζ = 1: 326 (×2), 541, 714 (×2), 800.", "Along (ζ, ζ, 0), ζ = 0: as above; ζ = 1/4: 167, 202, 272, 787, 793, 809; ζ = 1/2: 272, 364, 422, 722, 747, 795; ζ = 3/4: 316, 418, 484, 685, 720, 795; ζ = 1: 326 (×2), 541, 714 (×2), 800.", "Along (ζ, ζ, ζ), ζ = 0: as above; ζ = 1/8: 110 (×2), 188, 807 (×2), 818; ζ = 1/4: 185 (×2), 353, 788 (×2), 805; ζ = 3/8: 222 (×2), 473, 776 (×2), 783; ζ = 1/2: 233 (×2), 519, 770, 773 (×2)."]}, "run_times": {"this_calculation": ["r²SCAN single point, 6 runs: from 2 s (2 atoms, 2,048 k-points) to 13 s (4 atoms, 1,024 k-points) on 4 vCPUs (Intel Xeon), summing to 57 s.", "r²SCAN single point, 79 runs: from 6 s (8 atoms, 512 k-points) to 56 s (16 atoms, 256 k-points) on 16 vCPUs (Intel Xeon), summing to 16 min.", "r²SCAN DFPT permittivity and Born charges with their ground state (2 atoms, 7×7×7 k-mesh, 8×8×8 k-mesh for the field's response in a reduced basis): 7 s on 4 vCPUs (Intel Xeon).", "phonopy, phonon spectrum and thermal properties from given force constants (2 atoms): 2 s on 4 vCPUs (AMD EPYC).", "phonopy, phonon dispersion from given force constants (2 atoms): 2 s on 4 vCPUs (AMD EPYC).", "Together these used 4.3 vCPU-hours."]}}